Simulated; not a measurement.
{"formula": "ZrAuZn", "space_group": "P6_3/mmc", "property": "orbital make-up of the electronic states", "method": {"name": "r²SCAN, with Löwdin's projections of the states", "program": "our DFT code", "known_error": "In our tests on 61 crystals, our DFT code and VASP agreed within 0.05 eV on a centre and 1 point on a share nine times in ten, but another choice of orbitals often changes a share by 10 to 60% of itself, and typically moves a centre by 0.1 eV, or by 0.3 for an early metal's d and 0.7 for a metal's p."}, "notes": ["Our DFT code projects the states on free atoms' orbitals, made orthogonal by Löwdin's method, and our own script averages over energy, so counts and shares are approximate.", "A shell's centre is the mean energy of the middle 80% of its filled states, over all its element's atoms, and its marks are the means around their 10% and 90% points. Its count includes its share of the bonds, so a formally empty shell has one too.", "In our tests against measurement (in arXiv:1505.05245 and arXiv:2007.11150), r²SCAN put the d states of Zn and Cd 1.6 to 3.2 eV too high.", "Energies are from the Fermi level, and states are counted down to −12 eV, or −17 for Zr 4d and Zn 3d. A shell may have gaps between its marks, so its centre is a mean and needn't be a level. Weight in a distant band can pull a mark far out, and the centre too.", "Densities of states are of both spins, and are converged to about 5%, except beside narrow peaks and in dips. Those at the Fermi level are averaged over about 0.1 eV, so beside a steep edge they take in its tail.", "The rest of the states lies in shells that aren't named, such as most elements' outer s, or in no orbital, as between the atoms. Most metals' empty p shells aren't projected on, so their neighbours' counts and shares take in part of that weight.", "These states are calculated without spin–orbit coupling, which would split Au 5d."], "values": {"filled_shells": {"Zr 4d": {"electrons_per_atom": 3.4, "centre_eV": -2.24, "lower_mark_eV": -6.3, "upper_mark_eV": -0.4}, "Au 5d": {"electrons_per_atom": 9.6, "centre_eV": -5.35, "lower_mark_eV": -6.8, "upper_mark_eV": -4.3}, "Zn 3d": {"electrons_per_atom": 9.9, "centre_eV": -7.65, "lower_mark_eV": -7.9, "upper_mark_eV": -6.8}}, "states_at_the_fermi_level_per_eV_per_atom": 0.46, "mean_states_per_eV_per_atom_in_ranges_from_the_fermi_level": {"−1.5 to 0 eV": 0.58, "−0.3 to 0 eV": 0.48, "0 to 0.3 eV": 0.49, "0 to 1.5 eV": 0.56}, "shares_at_the_fermi_level_percent": {"Zr 4d": 63, "Au 5d": 6, "Zn 3d": 1, "the rest": 31}, "states_at_the_fermi_level_per_eV_per_atom_of_its_element": {"Zr 4d": 0.86, "Au 5d": 0.078, "Zn 3d": 0.01}}, "structure": {"cell": {"a": 4.566, "c": 5.822}, "sites": [["Zr", "2a", 0, 0, 0], ["Au", "2c", "1/3", "2/3", 0.25], ["Zn", "2d", "1/3", "2/3", 0.75]], "relaxed_in": "r²SCAN", "starting_structure": "a calculated one from the Alexandria database"}, "ground_state": {"method": "r²SCAN", "program": "our DFT code", "energy_above_hull_meV_per_atom": 0, "magnetic_order": "none"}, "notes_on_the_results": {"notes": ["Within 1.5 eV of the Fermi level the density of states, per eV and atom and averaged over about 0.1 eV, is highest (0.86) at the upper end of that range. Within 1.5 eV of the Fermi level it is lowest (0.44) at +1.15 eV."]}, "run_times": {"this_property": ["Our DFT code, r²SCAN single point with density of states (6 atoms, 486 k-points, 3,179-point k-mesh for the density of states): 20 s on 4 vCPUs (AMD EPYC)."]}}